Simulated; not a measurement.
{"formula": "FeRhIr4", "space_group": "Pmmm", "property": "relaxed structure and formation energy", "method": {"name": "r²SCAN", "program": "dft", "known_error": "On magnetic metals in our tests, it missed measured formation enthalpies by 0.08 eV per atom and volumes by 2% on average. Its competing phases and elements may have used any of our builds. Put on one zero, their energies agreed within 0.13 meV per atom in nine of ten, but about one magnetic run in fifty ended in another state."}, "notes": ["A learned potential took the relaxation's first steps, and DFT finished it. No distortion of lower symmetry was looked for, except any that an order of spins or orbitals brings, so the crystal may be unstable against one.", "The values with spin–orbit coupling rest on a further run, with no atom moved and the spins started along c. All the others leave it out.", "The hull is built from a list of measured and predicted phases of these elements, in the same method. Most of those were relaxed by a learned potential and then loosely by DFT, which in a few left the potential's cell as it was.", "In our tests the cohesive energies of 22 transition metals missed by 0.4 eV per atom on average, and a compound carries its elements' errors in proportion.", "The states at the Fermi level are averaged over about 0.1 eV.", "A label such as Ir1 counts that element's sites, in the structure's order.", "The formation energy is relative to ferromagnetic bcc Fe, fcc Rh and fcc Ir.", "Our list of phases has no other structure of this formula, so none was compared.", "r²SCAN puts the magnetic metals Cr, Fe and Co too low in energy beside many of their compounds, so one that has been made can seem unstable, most of all where that element is among its competing phases. In our tests, the formation energies of CoSb, Co₂P, Zr₂Co, HfCo₂, FeGe, FeSi and Cr₃Si lay about 0.1 to 0.2 eV per atom above measured ones, but those of Pt's alloys with Cr or Fe (CrPt₃, FePt, FePt₃ and Fe₃Pt) lay about as far below.", "r²SCAN can give a metal moments that are too large, or that the real one lacks, and can choose the wrong order."], "structure": {"cell": {"a": 2.707, "b": 3.791, "c": 8.069}, "sites": [["Fe", "1a", 0, 0, 0], ["Rh", "1h", 0.5, 0.5, 0.5], ["Ir", "2q", 0, 0, 0.3287], ["Ir", "2t", 0.5, 0.5, 0.1628]], "relaxed_in": "r²SCAN", "before_relaxation": {"source": "a calculated one from the Alexandria database", "space_group": "Pmmm", "cell": {"a": 2.724, "b": 3.816, "c": 8.107}, "sites": [["Fe", "1a", 0, 0, 0], ["Rh", "1h", 0.5, 0.5, 0.5], ["Ir", "2q", 0, 0, 0.3269], ["Ir", "2t", 0.5, 0.5, 0.1617]]}}, "values": {"formation_energy_eV_per_atom": -0.045, "energy_above_hull_meV_per_atom": 47, "cohesive_energy_eV_per_atom": 6.48, "band_gap_eV": 0.0, "states_at_fermi_level_per_eV_per_atom": 0.9, "unenhanced_sommerfeld_coefficient_mJ_per_K2_per_mol_of_atoms": 2.13, "density_g_per_cm3": 18.6, "volume_Å3_per_atom": 13.81, "magnetic_order": "ferromagnetic", "kind_of_order_is_decided_in_this_method": true, "net_moment_μB_per_formula_unit": 2.52, "formation_energy_with_spin_orbit_eV_per_atom": -0.054, "band_gap_with_spin_orbit_eV": 0.0, "states_at_fermi_level_with_spin_orbit_per_eV_per_atom": 0.94, "dimensions_of_bonding": 3, "is_polar": false, "nearest_neighbours_Å": {"Ir–Ir": 2.63, "Fe–Ir": 2.65, "Rh–Rh": 2.71}, "neighbours": {"Fe": "10 Ir (2 at 2.65 and 8 at 2.67 Å) and 2 Fe at 2.71 Å [cuboctahedron]", "Rh": "2 Rh at 2.71 Å and 10 Ir (8 at 2.71 and 2 at 2.72 Å) [cuboctahedron]", "Ir1": "1 Fe at 2.65 Å, 7 Ir (4 at 2.69, 2 at 2.71 and 1 at 2.76 Å) and 4 Rh at 2.71 Å [cuboctahedron]", "Ir2": "7 Ir (1 at 2.63, 4 at 2.69 and 2 at 2.71 Å), 4 Fe at 2.67 Å and 1 Rh at 2.72 Å [cuboctahedron]"}, "lowest_mixture_of_other_formulas": [{"formula": "FeIr7", "space_group": "Fm-3m", "share_of_atoms": 0.593, "formation_energy_eV_per_atom": -0.071, "structure_is_from": "Alexandria"}, {"formula": "RhIr2", "space_group": "Immm", "share_of_atoms": 0.222, "formation_energy_eV_per_atom": -0.027, "structure_is_from": "Alexandria"}, {"formula": "FeRh", "space_group": "Pm-3m", "share_of_atoms": 0.185, "formation_energy_eV_per_atom": -0.235, "structure_is_from": "the Materials Project"}], "energy_above_that_mixture_meV_per_atom": 47}, "run_times": {"relaxation_and_ground_state": ["The learned potential PET-OMat, first guess at the structure, which DFT may not use (6 atoms): 9 s on 4 vCPUs (Intel Xeon).", "r²SCAN single point, 8 runs (6 atoms): from 10 s (96 k-points, spin-polarised) to 42 s (1,120 k-points, spin-polarised) on 4 vCPUs (AMD EPYC), summing to 2.6 min.", "r²SCAN single point, 12 runs (spin-polarised): from 10 s (12 atoms, 288 k-points, light settings) to 56 s (24 atoms, 280 k-points) on 16 vCPUs (AMD EPYC), summing to 3.9 min.", "r²SCAN relaxation, 6 runs (spin-polarised): from 12 s (6 atoms, 420 k-points, 5 steps) to 41 s (24 atoms, 128 k-points, 5 steps) on 16 vCPUs (AMD EPYC), summing to 2.6 min.", "r²SCAN single point with band energies (6 atoms, 1,120 k-points, bands at 434 k-points, spin-polarised): 17 s on 16 vCPUs (AMD EPYC).", "r²SCAN single point with density of states (6 atoms, 288 k-points, 2,304-point k-mesh for the density of states, spin-polarised): 11 s on 16 vCPUs (AMD EPYC).", "r²SCAN+SOC single point with density of states (6 atoms, 288 k-points, 2,304-point k-mesh for the density of states): 31 s on 16 vCPUs (AMD EPYC).", "Together these used 2.2 vCPU-hours."]}}